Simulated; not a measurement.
{"material": "amorphous SiO₂/largely crystalline HfO₂ with an oxide layer of 50% Al and 50% Sn", "family": "dipole layers between amorphous silica and largely crystalline hafnia", "design": {"dopant": "Al", "codopant": "Sn", "share": 50}, "added_cations_1e14_per_cm2": {"Al": 3.63, "Sn": 3.63}, "method": "Learned potentials made this structure. NEP89 quenched the two films, and PET-MAD relaxed them, and then, with every mass set to 25 u, melted the middle of the stack at 5000 K, held it at 3200 K for 4.5 ps, cooled it to 1400 K in 9 ps and then to 100 K, and relaxed it. r²SCAN at 500 eV (PAW, Γ point, dipole correction) then relaxed it for up to 12 steps, towards 0.12 eV/Å. Atoms tagged 0 stayed where the potentials put them, and those tagged 2 moved as one body. The undoped stacks' and crystalline oxides' values were calculated beforehand in the DFT code, with the same PAW files. A threshold shift is the vacuum step of a blank, which is the same stack with a layer of HfO₂, less this stack's.", "check_against_measurements": "This method missed its check: for six elements, differences between mean shifts were 0.32 V off, where 0.25 was allowed and predicting no change gives 0.44. That supports a large change's direction, and not its size. The other quantities are unchecked. Measured with Al alone, in other stacks: +40 mV for each 10¹⁴/cm² (Suarez-Segovia et al., IEEE Electron Device Letters), and +0.12 V for 0.56 nm of its oxide (Zheng et al., IEEE Transactions on Electron Devices, 2022). No measured shift was compared for Sn.", "limits": "There is no silicon channel, gate metal or fixed charge, and the layer was put at the interface by hand. The potentials have no explicit long-range electrostatics. PET-MAD's energies favour large dipoles more than r²SCAN's do, so it probably exaggerates differences between layers. The slab's free faces can set its gap. The melt's height is fixed by an assumed volume for each oxide, which the added thickness mostly repeats.", "note": "This is one small glass. Its step scatters from glass to glass by 0.6 to 1.2 V, depending on the layer, so only the mean of many is a prediction. A state's shares are as the DFT code divides it among the atoms, and another division would give other shares.", "zero_of_the_shifts": "The blank only adds HfO₂ to HfO₂, which should shift nothing, yet its vacuum step lies 0.26 ± 0.05 V from that of the stack with no layer, for an unknown cause. So the zero of these shifts is unsure by about that much, and those from the blank were mostly more negative than the measured ones.", "threshold_shift_of_all_cells_V": {"mean": 0.034, "standard_error": 0.079, "cells": 118, "mean_from_the_stack_with_no_layer": 0.298}, "left_out_of_the_mean_because": "the gap was under 0.2 eV", "r2SCAN": {"vacuum_step_hafnia_less_silica_eV": -0.81, "slab_gap_eV": 0.037, "highest_filled_state_shares": {"O": 0.92, "Si": 0.0, "Hf": 0.03, "Al": 0.0, "Sn": 0.05}, "lowest_empty_state_shares": {"O": 0.86, "Si": 0.0, "Hf": 0.02, "Al": 0.0, "Sn": 0.11}, "threshold_shift_V": -0.812, "largest_force_left_eV_per_angstrom": 0.033, "dopants": {"Al": {"effective_coordination_number": 4.6, "oxygen_bond_angstrom": 1.817, "share_of_its_oxygens_on_Si": 0.19, "share_of_its_oxygens_on_Hf": 0.62}, "Sn": {"effective_coordination_number": 4.44, "oxygen_bond_angstrom": 2.039, "share_of_its_oxygens_on_Si": 0.22, "share_of_its_oxygens_on_Hf": 0.67}}, "Si_O_Si_bridges": 45, "oxygens_on_one_Si": 6, "O_O_bonds": 0}, "structure_from_the_learned_potentials": {"cell_angstrom": [10.5, 10.5, 29.0], "elements": "O Si O Si O O O Si Si Si Si O O O O O O O Si O O O O O O O O Si Si O O O Si Si Si Si O O O O O Si O Si Si O O Si O O O Si Si Si O O Si O O O O O O O O O O Si Si O O Si O O O O Hf O Hf O Hf O O O O O O O Hf O O O O Hf O Hf Hf Hf Hf Hf O O O O O O O O Hf Hf O O O O O O O O Hf Hf O O Hf O Hf O O Hf O Hf O Hf O O Hf O Hf O Hf Hf O Hf O O O O Al Al Sn Al O O O Sn O Sn Sn O O O Al O O O O O", "tags": "1110001101110111100011001101110100101100111100011110000000010000010000011221121111111212211212212211222212111121112221121222222221121121221211221111111111111111111111", "positions_angstrom": [[8.738, 5.077, 12.145], [2.001, 3.309, 11.241], [6.617, 2.391, 10.156], [8.991, 2.382, 6.466], [5.299, 9.043, 7.366], [9.316, 6.219, 5.38], [2.721, 10.488, 12.663], [8.958, 0.752, 11.739], [4.609, 7.704, 7.949], [4.115, 2.877, 13.455], [6.582, 2.614, 11.789], [1.765, 10.133, 10.257], [9.418, 9.768, 7.728], [0.099, 0.81, 11.985], [7.172, 5.658, 10.111], [4.081, 6.937, 12.078], [4.082, 5.401, 9.757], [3.86, 3.095, 8.254], [1.38, 1.75, 6.825], [6.755, 5.609, 5.373], [0.448, 3.668, 11.661], [4.67, 7.83, 9.555], [10.026, 8.776, 5.379], [5.055, 3.831, 6.114], [6.362, 4.183, 12.094], [8.741, 0.884, 10.091], [8.08, 2.36, 7.82], [3.796, 6.841, 10.517], [10.096, 5.022, 11.293], [0.436, 6.323, 11.758], [10.437, 7.407, 7.578], [7.996, 1.971, 12.315], [5.292, 5.45, 6.047], [2.692, 6.386, 6.398], [2.58, 0.809, 9.516], [8.342, 5.941, 9.006], [6.695, 6.74, 12.635], [9.692, 5.312, 9.724], [0.071, 2.704, 6.739], [8.96, 0.892, 5.762], [1.974, 4.145, 9.848], [1.369, 10.29, 11.846], [2.258, 7.307, 10.258], [0.892, 7.667, 11.008], [9.948, 10.167, 6.23], [8.339, 5.241, 7.565], [8.464, 3.611, 5.547], [7.56, 1.502, 9.149], [8.466, 9.881, 12.398], [0.882, 8.757, 12.235], [5.251, 2.053, 12.568], [4.161, 2.634, 6.732], [5.199, 0.071, 7.881], [8.218, 5.172, 5.946], [0.951, 0.298, 6.227], [2.693, 2.35, 6.06], [10.4, 7.28, 5.947], [2.547, 5.174, 7.491], [3.906, 0.121, 8.859], [10.34, 8.362, 9.987], [8.208, 7.57, 8.847], [5.4, 6.366, 7.414], [3.919, 6.022, 5.363], [6.625, 0.3, 8.588], [1.715, 1.569, 8.389], [2.624, 1.889, 10.734], [4.995, 1.237, 6.754], [9.597, 8.398, 8.578], [3.162, 4.442, 8.818], [3.12, 7.67, 7.292], [1.366, 6.71, 5.546], [7.22, 5.509, 11.753], [6.472, 4.685, 16.827], [1.811, 9.728, 23.632], [1.812, 6.231, 23.637], [3.013, 2.498, 18.725], [4.081, 4.358, 19.422], [1.809, 2.728, 23.633], [8.423, 8.796, 17.041], [10.467, 6.205, 20.046], [5.36, 0.111, 17.999], [2.271, 5.053, 19.225], [3.151, 10.066, 18.687], [4.94, 6.229, 19.82], [5.288, 2.111, 17.361], [4.216, 4.481, 21.623], [9.386, 9.625, 15.512], [9.466, 4.486, 21.622], [2.962, 7.979, 23.208], [4.433, 8.083, 17.422], [9.442, 4.933, 15.218], [9.469, 7.978, 21.624], [7.996, 4.952, 18.797], [2.958, 0.979, 23.205], [6.737, 0.981, 21.82], [1.863, 5.247, 17.308], [0.376, 9.729, 22.103], [5.627, 6.23, 22.107], [4.059, 8.047, 19.519], [10.461, 8.078, 19.237], [9.462, 0.985, 21.62], [1.491, 4.481, 21.818], [9.502, 9.733, 23.571], [9.5, 2.733, 23.573], [8.656, 9.244, 19.005], [9.504, 6.23, 23.579], [4.126, 0.186, 16.309], [9.44, 7.14, 17.658], [8.38, 5.481, 16.823], [9.724, 4.302, 19.529], [6.741, 4.482, 21.817], [10.141, 1.058, 17.962], [0.455, 2.587, 19.994], [10.436, 4.6, 17.644], [4.212, 0.98, 21.623], [7.063, 6.23, 23.636], [4.253, 9.731, 23.581], [1.802, 1.12, 16.961], [8.982, 0.773, 19.507], [8.208, 0.981, 23.205], [1.762, 3.641, 16.044], [4.253, 6.228, 23.576], [8.212, 7.98, 23.207], [1.496, 7.98, 21.817], [2.958, 4.478, 23.207], [7.06, 2.732, 23.634], [6.743, 7.979, 21.819], [5.623, 2.732, 22.107], [7.062, 9.729, 23.634], [1.588, 1.062, 18.956], [5.42, 9.52, 19.838], [5.624, 9.729, 22.108], [8.401, 2.706, 19.756], [0.401, 9.994, 20.042], [0.373, 2.731, 22.104], [10.447, 1.484, 15.083], [8.21, 4.481, 23.206], [1.487, 0.98, 21.816], [3.36, 2.331, 16.615], [0.375, 6.231, 22.107], [5.601, 3.095, 19.9], [6.991, 3.035, 18.26], [4.218, 7.986, 21.626], [4.25, 2.73, 23.575], [3.008, 3.623, 12.48], [5.077, 6.508, 15.079], [5.167, 7.185, 13.414], [0.344, 0.169, 16.212], [9.213, 8.476, 13.685], [5.639, 8.009, 16.032], [1.823, 9.586, 15.328], [3.895, 4.538, 17.2], [7.337, 7.254, 16.198], [2.4, 8.696, 17.102], [3.417, 1.78, 14.455], [10.196, 3.217, 15.853], [3.504, 10.238, 14.453], [2.066, 6.89, 16.336], [7.179, 0.919, 18.531], [8.46, 3.114, 16.883], [5.07, 4.945, 15.874], [2.078, 7.761, 19.003], [6.489, 9.478, 16.767], [4.678, 3.864, 14.579], [0.497, 9.248, 17.502], [4.963, 8.79, 14.329]]}, "structure_after_r2SCAN": {"cell_angstrom": [10.5, 10.5, 29.0], "elements": "O Si O Si O O O Si Si Si Si O O O O O O O Si O O O O O O O O Si Si O O O Si Si Si Si O O O O O Si O Si Si O O Si O O O Si Si Si O O Si O O O O O O O O O O Si Si O O Si O O O O Hf O Hf O Hf O O O O O O O Hf O O O O Hf O Hf Hf Hf Hf Hf O O O O O O O O Hf Hf O O O O O O O O Hf Hf O O Hf O Hf O O Hf O Hf O Hf O O Hf O Hf O Hf Hf O Hf O O O O Al Al Sn Al O O O Sn O Sn Sn O O O Al O O O O O", "tags": "1110001101110111100011001101110100101100111100011110000000010000010000011221121111111212211212212211222212111121112221121222222221121121221211221111111111111111111111", "positions_angstrom": [[8.728, 4.966, 12.083], [1.984, 3.277, 11.18], [6.656, 2.398, 10.133], [8.991, 2.382, 6.466], [5.299, 9.043, 7.366], [9.316, 6.219, 5.38], [2.836, 10.23, 12.38], [8.973, 0.696, 11.666], [4.609, 7.704, 7.949], [4.063, 2.79, 13.272], [6.603, 2.56, 11.758], [1.676, 10.081, 10.132], [9.418, 9.768, 7.728], [0.106, 0.715, 11.96], [7.158, 5.582, 10.064], [4.058, 6.87, 12.026], [4.091, 5.373, 9.752], [3.86, 3.095, 8.254], [1.38, 1.75, 6.825], [6.755, 5.609, 5.373], [0.441, 3.605, 11.63], [4.655, 7.823, 9.554], [10.026, 8.776, 5.379], [5.055, 3.831, 6.114], [6.358, 4.125, 12.113], [8.78, 0.889, 10.038], [8.08, 2.36, 7.82], [3.78, 6.811, 10.472], [10.096, 4.962, 11.259], [0.427, 6.258, 11.765], [10.437, 7.407, 7.578], [7.993, 1.874, 12.3], [5.292, 5.45, 6.047], [2.692, 6.386, 6.398], [2.558, 0.77, 9.488], [8.342, 5.941, 9.006], [6.759, 6.727, 12.508], [9.704, 5.318, 9.708], [0.071, 2.704, 6.739], [8.96, 0.892, 5.762], [1.948, 4.117, 9.804], [1.371, 10.204, 11.736], [2.234, 7.252, 10.22], [0.874, 7.582, 10.976], [9.948, 10.167, 6.23], [8.339, 5.241, 7.565], [8.464, 3.611, 5.547], [7.573, 1.497, 9.12], [8.438, 9.778, 12.209], [0.833, 8.694, 12.204], [5.242, 1.968, 12.466], [4.161, 2.634, 6.732], [5.199, 0.071, 7.881], [8.218, 5.172, 5.946], [0.951, 0.298, 6.227], [2.693, 2.35, 6.06], [10.4, 7.28, 5.947], [2.547, 5.174, 7.491], [3.906, 0.121, 8.859], [10.312, 8.304, 10.0], [8.208, 7.57, 8.847], [5.4, 6.366, 7.414], [3.919, 6.022, 5.363], [6.625, 0.3, 8.588], [1.715, 1.569, 8.389], [2.566, 1.82, 10.748], [4.995, 1.237, 6.754], [9.597, 8.398, 8.578], [3.162, 4.442, 8.818], [3.12, 7.67, 7.292], [1.366, 6.71, 5.546], [7.227, 5.428, 11.69], [6.562, 4.614, 16.5], [1.883, 9.665, 23.277], [1.884, 6.167, 23.281], [3.07, 2.442, 18.378], [4.101, 4.301, 19.149], [1.882, 2.665, 23.277], [8.526, 8.779, 16.706], [10.541, 6.139, 19.678], [5.46, 0.069, 17.692], [2.208, 4.828, 18.92], [3.158, 9.958, 18.328], [4.927, 6.175, 19.415], [5.319, 2.119, 17.131], [4.288, 4.418, 21.267], [9.473, 9.588, 15.096], [9.538, 4.423, 21.266], [3.034, 7.916, 22.852], [4.472, 8.073, 17.072], [9.439, 4.825, 14.863], [9.542, 7.915, 21.268], [8.116, 4.893, 18.427], [3.031, 0.916, 22.85], [6.809, 0.918, 21.464], [1.905, 5.214, 16.986], [0.448, 9.665, 21.748], [5.699, 6.167, 21.752], [4.092, 8.005, 19.191], [10.469, 8.01, 18.937], [9.535, 0.922, 21.265], [1.563, 4.418, 21.463], [9.575, 9.669, 23.216], [9.573, 2.67, 23.217], [8.721, 9.205, 18.657], [9.576, 6.167, 23.223], [4.296, 0.298, 15.941], [9.494, 7.1, 17.322], [8.442, 5.474, 16.491], [9.843, 4.238, 19.194], [6.813, 4.418, 21.461], [10.186, 0.989, 17.544], [0.499, 2.464, 19.603], [10.47, 4.542, 17.256], [4.285, 0.917, 21.267], [7.136, 6.167, 23.28], [4.326, 9.668, 23.225], [1.893, 1.069, 16.61], [9.073, 0.744, 19.171], [8.28, 0.918, 22.849], [1.814, 3.615, 15.72], [4.326, 6.165, 23.22], [8.285, 7.916, 22.851], [1.568, 7.916, 21.461], [3.031, 4.415, 22.851], [7.132, 2.669, 23.278], [6.816, 7.916, 21.463], [5.695, 2.668, 21.751], [7.134, 9.666, 23.278], [1.654, 0.969, 18.602], [5.471, 9.458, 19.462], [5.696, 9.666, 21.752], [8.482, 2.667, 19.397], [0.474, 9.935, 19.667], [0.446, 2.668, 21.748], [10.547, 1.424, 14.76], [8.283, 4.418, 22.851], [1.56, 0.916, 21.46], [3.458, 2.323, 16.237], [0.448, 6.168, 21.751], [5.663, 3.078, 19.536], [7.056, 3.006, 17.958], [4.29, 7.923, 21.27], [4.322, 2.667, 23.22], [3.062, 3.682, 12.336], [5.121, 6.431, 14.852], [5.221, 7.162, 13.238], [0.449, 0.109, 15.894], [9.269, 8.403, 13.402], [5.721, 7.972, 15.755], [1.926, 9.526, 15.04], [3.929, 4.56, 16.951], [7.424, 7.231, 15.852], [2.41, 8.555, 16.766], [3.206, 1.682, 14.103], [10.284, 3.16, 15.56], [3.597, 10.179, 14.176], [2.075, 6.802, 15.918], [7.247, 0.885, 18.211], [8.499, 2.982, 16.473], [5.105, 4.893, 15.644], [2.114, 7.573, 18.595], [6.588, 9.432, 16.474], [4.596, 3.606, 14.572], [0.511, 9.174, 17.139], [5.065, 8.754, 14.112]]}, "run_times": ["melt and quench of 2 cells with the learned potential PET-MAD, 64 runs (166 atoms): 2,218 to 4,771 s each on 4 vCPUs (AMD EPYC, Intel Xeon).", "r²SCAN relaxation, 128 runs (166 atoms): 93 to 1,556 s each on 16 vCPUs (AMD EPYC, Intel Xeon).", "HSE06 single point, 4 runs (166 atoms): 420 to 564 s each on 16 vCPUs (AMD EPYC)."]}